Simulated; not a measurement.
{"formula": "Ta3B2", "space_group": "P4/mbm", "property": "electron–phonon coupling and superconductivity", "method": {"name": "Harmonic phonons and their coupling to the electrons by linear response in r²SCAN, without spin–orbit coupling, and then the isotropic Eliashberg equations, with an assumed μ* of 0.13, the conventional value (arXiv:cond-mat/9604124), which we take at the phonons' root mean square energy", "program": "dft", "known_error": "In our tests on 39 superconductors it gave 0.3 to 5.5 times the measured transition temperature, and typically 1.3 times, on 20 its λ was typically 1.5 times the value inferred from experiment, and a few metals that hardly superconduct, or don't, got transitions of up to 12 K."}, "notes": ["The mesh of phonons stands for a supercell 12 Å wide. The electrons' smearing of 0.4 eV, with which the phonons were calculated, can hide a weak charge-density wave. For the sums over the Fermi surface, the phonons and their coupling were interpolated onto a much denser mesh.", "Spin–orbit coupling is left out, which may matter with Ta.", "A transition temperature of zero means that none was found down to 0.1 K."], "caution": "Some of these results are doubtful; see the notes after them.", "values": {"electron_phonon_coupling_lambda": 0.21, "lambda_by_the_element_that_moves": {"Ta": 0.16, "B": 0.05}, "three_lowest_branches_share_of_lambda_percent": 11, "most_strongly_coupled_share_of_the_zone_that_gives_half_of_lambda_percent": 41, "superconducting_temperature_K": 0.0, "superconducting_temperature_at_other_mu_star_K": {"0.10": 0, "0.16": 0}, "superconducting_temperature_anisotropic_K": 0.0, "sommerfeld_coefficient_with_phonon_enhancement_mJ_per_K2_per_mol_of_formula_units": 3.5, "states_of_both_spins_at_fermi_level_per_eV_per_atom": 0.25, "plasma_energy_eV": 4.8, "root_mean_square_fermi_speed_1e6_m_per_s": 0.66, "coupling_weighted_logarithmic_mean_phonon_energy_meV": 27, "coupling_weighted_root_mean_square_phonon_energy_meV": 37, "lambda_times_mean_square_phonon_energy_meV2": 280, "phonon_energy_below_which_half_of_lambda_lies_meV": 23, "highest_phonon_energy_meV": 76}, "structure": {"cell": {"a": 6.183, "c": 3.286}, "sites": [["Ta", "2a", 0, 0, 0], ["Ta", "4h", 0.177, 0.677, 0.5], ["B", "4g", 0.3915, 0.8915, 0]], "relaxed_in": "r²SCAN", "starting_structure": "a calculated one from the Materials Project"}, "ground_state": {"method": "r²SCAN", "program": "dft", "energy_above_hull_meV_per_atom": 0, "magnetic_order": "none"}, "notes_on_the_results": {"notes": ["With an eighth of the points on the mesh for the Fermi surface, λ comes out 2% higher. The full mesh's density of states is within 3% of the converged one. The phonons' own mesh wasn't refined. At q = (0, 0, 0.5), q = (0.5, 0, 0) and q = (0.5, 0.5, 0.5) in the reciprocal axes of the cell that is given, where a distortion would double the primitive cell, the phonons are merely interpolated, so an instability there could be missed."]}, "run_times": {"this_property": ["r²SCAN single point, 2 runs (10 atoms): 6 s (72 k-points) and 10 s (640 k-points) on 4 vCPUs (AMD EPYC).", "r²SCAN relaxation (10 atoms, 300 k-points, 4 steps): 14 s on 4 vCPUs (AMD EPYC).", "r²SCAN DFPT electron–phonon coupling with its ground state, Boltzmann resistivity and Eliashberg equations (10 atoms, 324 k-points, 12-point q-mesh, 6,144-point fine k- and q-mesh): 80 min on 60 vCPUs (Intel Xeon).", "Together these used 80 vCPU-hours."]}}